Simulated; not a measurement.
{"formula": "Cu2TaSe4", "space_group": "P-42m", "property": "band gap", "method": {"name": "HSE06, without phonons or spin–orbit coupling", "program": "dft", "known_error": "In our tests HSE06 left no gap in two magnets that are measured to have one of about 1 eV or more."}, "notes": ["The calculation keeps the crystal's symmetry, so it could miss a gap that needs orbitals or charges to order, or atoms to pair."], "caution": "Some of these results are doubtful; see the notes after them.", "structure": {"cell": {"a": 5.703, "c": 5.178}, "sites": [["Cu", "2e", 0.5, 0, 0], ["Ta", "1a", 0, 0, 0], ["Se", "4n", 0.2513, 0.2513, 0.2553]], "relaxed_in": "r²SCAN+rVV10", "starting_structure": "a calculated one from the Alexandria database"}, "values": {"band_gap_eV": 0.0, "sizes_of_the_largest_moments_within_atomic_spheres_μB": {"Se": 0.13, "Cu": 0.12}}, "ground_state": {"method": "r²SCAN+rVV10", "program": "dft", "energy_above_hull_meV_per_atom": 89, "band_gap_eV": 0.0, "band_gap_with_spin_orbit_eV": 0.0, "magnetic_order": "ferromagnetic", "kind_of_order_is_decided_in_this_method": false}, "notes_on_the_results": {"notes": ["It isn't counted as a half-metal in HSE06: the majority spin has a gap of 2.46 eV, but the Fermi level lies at or beyond its lower edge.", "HSE06's run for the gap ends with other moments than the ground state's: the net moment per formula unit goes from 0.67 to 1.00 μB.", "The remaining notes are on the crystal's structure and ground state.", "The magnetic order is undecided, since the lowest states are too close to rank with confidence. DFT often gives a metal weak moments that the real one lacks, so this one's may not be real."]}, "run_times": {"this_property": ["HSE06 single point with band energies (7 atoms, 108 k-points, bands at 8 k-points, spin-polarised): 57 s on 16 vCPUs (AMD EPYC).", "PBEsol+U single point (7 atoms, 3×3×3 k-mesh, spin-polarised): 12 s on 4 vCPUs (AMD EPYC).", "HSE06 single point (7 atoms, 108 k-points, spin-polarised): 58 s on 16 vCPUs (AMD EPYC).", "Together these used 31 vCPU-minutes."]}}